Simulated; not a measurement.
{"formula": "In4Te3Se", "space_group": "P2/c", "property": "band gap", "method": {"name": "HSE06, without phonons or spin–orbit coupling", "program": "dft", "known_error": "In our tests HSE06 closed several narrow gaps, of up to 0.3 eV, and an optical one of 0.75 eV. A zero can also be false where the real crystal has a lower symmetry."}, "notes": ["The calculation keeps the crystal's symmetry, so it could miss a gap that needs orbitals or charges to order, or atoms to pair."], "structure": {"cell": {"a": 7.467, "b": 8.645, "c": 7.48, "beta": 109.75}, "sites": [["In", "4g", 0.2539, 0.1325, 0.0078], ["In", "4g", 0.2627, 0.3811, 0.497], ["Te", "2e", 0, 0.1256, 0.25], ["Te", "2e", 0, 0.6235, 0.25], ["Te", "2f", 0.5, 0.8735, 0.25], ["Se", "2f", 0.5, 0.3775, 0.25]], "relaxed_in": "r²SCAN+rVV10", "starting_structure": "a calculated one from the Alexandria database"}, "values": {"band_gap_eV": 0.0, "band_gap_with_spin_orbit_eV": null}, "ground_state": {"method": "r²SCAN+rVV10", "program": "dft", "energy_above_hull_meV_per_atom": 68, "band_gap_eV": 0.0, "band_gap_with_spin_orbit_eV": 0.0, "magnetic_order": "none"}, "notes_on_the_results": {"notes": ["HSE06 with spin–orbit coupling gave no result."]}, "run_times": {"this_property": ["HSE06 single point with band energies (16 atoms, 40 k-points, bands at 10 k-points): 3.3 min on 32 vCPUs (AMD EPYC).", "r²SCAN+SOC single point with band energies (16 atoms, 60 k-points, with a search for the band edges over many further k-points): 2.5 min on 16 vCPUs (AMD EPYC).", "HSE06+SOC single point with band energies, unfinished (16 atoms, 40 k-points, bands at 5 k-points): 10 h on 32 vCPUs (AMD EPYC).", "Together these used 322 vCPU-hours."]}}